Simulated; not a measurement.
{"reaction": "Ge(NMe2)2(OiPr)2 → Ge(NMe2)(OiPr)2 + NMe2", "what": "Loss of NMe2 from bis(dimethylamino)diisopropoxygermane as a radical, in the gas", "ligands": {"NMe2": "dimethylamido", "OiPr": "isopropoxo"}, "about": "Each species is calculated as one uncharged molecule in vacuum, in its lowest form found, whatever its form in a real solid, liquid or vapour. Molecules are chosen to fill series, and some have never been made.", "series": ["Loss of NMe2 from M(NMe2)2(OiPr)2 as a radical, in the gas", "Loss of NMe2 from Ge(NMe2)2Z2 as a radical, in the gas", "Loss of NMe2 from Ge(NMe2)ₙ(OiPr)₄₋ₙ as a radical, in the gas"], "method": {"program": "The DFT code, in Gaussian basis sets, with all electrons and scalar relativity (X2C).", "structures": "Shapes, conformers and spins were searched with the learned potential OrbMol-v2. The lowest few of each spin were then relaxed in PBE0-D3(BJ), which also gave the harmonic vibrations. That used x2c-TZVPPall on C and H, and the energies' basis on other atoms.", "energies": "Single points on those structures, each with a search for lower electronic states, in x2c-TZVPPall (quadruple zeta from K on) with added diffuse functions, and with no counterpoise correction. Open shells are unrestricted, and so is a singlet where that lowers it. Each species has the spin that is lowest in ωB97M-V, which is the main method. ωB97M(2) is a double hybrid.", "CCSD(T)": "On restricted Hartree–Fock orbitals, in x2c-TZVPPall, plus MP2's change on going to x2c-QZVPPall with added diffuse functions. Hf to Hg instead have cc-pwCVTZ-PP and cc-pwCVQZ-PP, with core potentials. The valence is correlated, with any shells just under it, and the rest is frozen. It isn't extrapolated to a complete basis.", "thermal_terms": "An ideal gas at 1 bar, of rigid rotors with PBE0-D3(BJ)'s unscaled harmonic vibrations. The entropy of modes under about 100 cm⁻¹ is damped by Grimme's formula. Only one conformer counts, so entropies and free energies of floppy molecules are rough. All the methods share these terms, and the spin–orbit shift.", "charges_and_bond_orders": "Intrinsic charges and spin populations come from the DFT code's own form of intrinsic atomic orbitals, and bond orders are Wiberg–Mayer indices in similar orbitals.", "spin_orbit_coupling": "Only degenerate radicals' first-order lowering is counted, from their PBE0 orbitals, or for a free atom from the DFT code's built-in PBE atom."}, "check_against_measurements": "This reaction counts as unchecked, as the check had too few cases like it. On 36 measured main-group bond enthalpies (nearly all to H, halogens or alkyls, and none of them to Ga or In), ωB97M-V is off by a mean of 10 kJ/mol (3.1%), and passes the marks that were set beforehand.", "check_of_the_search": "Of 139 random reactions that were searched again, with 2.5 times the effort and other random starts, 0 of 263 species and 2 of 32 saddles came out over 4 kJ/mol lower. The largest fall in a barrier was 41 kJ/mol (13%). The reaction enthalpies moved by a mean of 0.1 kJ/mol (0.04%). That leaves out 1 whose repeat hadn't ended.", "products_less_reactants": {"enthalpy_at_298_K_kJ_per_mol": {"ωB97M-V": 313.6, "PBE0-D3(BJ)": 295.1, "r²SCAN-D4": 270.6, "ωB97M(2)": 323.6, "CCSD(T)": 328.3}, "agreement": "The 5 values agree on its sign. They span 58 kJ/mol, or 18% of ωB97M-V's.", "its_parts_kJ_per_mol": {"ωB97M-V electronic energy": 328.4, "spin–orbit shift": 0.0, "PBE0-D3(BJ) zero-point energy": -17.4, "heating to 298 K": 2.6}, "PBE0-D3(BJ)_entropy_at_298_K_J_per_mol_K": 211, "ωB97M-V_Gibbs_energy_at_1_bar_kJ_per_mol": {"298 K": 251, "500 K": 207, "700 K": 164}, "D3(BJ)_dispersion's_part_of_PBE0's_value_kJ_per_mol": 22.6}, "the_broken_bond_in_PBE0-D3(BJ)": {"ligand": "NMe2", "distances_Å": {"Ge–N": 1.801}, "bond_order": 0.87, "relaxed_force_constant_N_per_m": 368, "ligand's_intrinsic_charge_e": -0.3, "ligand's_Bader_charge_e": -0.52, "electronic_energy_to_part_the_unrelaxed_fragments_kJ_per_mol": 334, "their_relaxation_afterwards_kJ_per_mol": {"the rest": -24, "the ligand": -2}}, "ceilings_on_the_rate": {"method": "A rough ceiling, as no path was searched: the equilibrium constant, times the rate at which the two products would rejoin if every collision of hard spheres 5 Å across did so, and at most kT/h. A barrier to rejoining, a change of spin or the need to line up makes the real rate lower, perhaps by powers of ten. It's the forward rate alone, in the high-pressure limit, so a small molecule at a reactor's pressure can be far slower, and a surface far faster. The rates aren't checked against measurements, and an error of 10 kJ/mol changes one 8-fold at 300 °C. The methods share their entropies, whose error can be tenfold too, and isn't in the spread.", "200 °C": {"log10_of_the_rate_per_s": {"ωB97M-V": -13.7, "PBE0-D3(BJ)": -11.7, "r²SCAN-D4": -9.0, "ωB97M(2)": -14.8, "CCSD(T)": -15.3}, "spread_across_methods_in_powers_of_ten": 6.4, "in_ωB97M-V": {"set_by": "the products' parting", "ΔH_kJ_per_mol": 313, "log10_of_the_prefactor_of_exp(−ΔH/RT)_per_s": 20.8}}, "300 °C": {"log10_of_the_rate_per_s": {"ωB97M-V": -7.7, "PBE0-D3(BJ)": -6.0, "r²SCAN-D4": -3.8, "ωB97M(2)": -8.6, "CCSD(T)": -9.0}, "spread_across_methods_in_powers_of_ten": 5.3, "in_ωB97M-V": {"set_by": "the products' parting", "ΔH_kJ_per_mol": 312, "log10_of_the_prefactor_of_exp(−ΔH/RT)_per_s": 20.7}}, "400 °C": {"log10_of_the_rate_per_s": {"ωB97M-V": -3.5, "PBE0-D3(BJ)": -2.0, "r²SCAN-D4": -0.1, "ωB97M(2)": -4.3, "CCSD(T)": -4.6}, "spread_across_methods_in_powers_of_ten": 4.5, "in_ωB97M-V": {"set_by": "the products' parting", "ΔH_kJ_per_mol": 311, "log10_of_the_prefactor_of_exp(−ΔH/RT)_per_s": 20.6}}}, "species": [{"species": "Ge(NMe2)2(OiPr)2", "name": "bis(dimethylamino)diisopropoxygermane", "formula": "C10H26GeN2O2", "spin": "singlet", "starts_relaxed": {"by the learned potential": 48, "by DFT, until clearly higher": 2}, "in_PBE0-D3(BJ)": {"bonds_to_the_centre": [{"ligand": "NMe2", "count": 2, "distances_Å": {"Ge–N": 1.801}, "bond_order": 0.87, "relaxed_force_constant_N_per_m": 368, "ligand's_intrinsic_charge_e": -0.3}, {"ligand": "OiPr", "count": 2, "distances_Å": {"Ge–O": 1.772}, "bond_order": 0.74, "relaxed_force_constant_N_per_m": 365, "ligand's_intrinsic_charge_e": -0.43}], "angles_degrees": {"N–Ge–N": [109], "N–Ge–O": [102, 119], "O–Ge–O": [107]}, "centre's_charge_e": {"intrinsic": 1.46, "Bader": 2.35}, "dipole_moment_D": 0.26, "highest_filled_level_eV": -6.22, "orbital_gap_eV": 5.99, "zero_point_energy_kJ_per_mol": 950.3, "entropy_at_298_K_J_per_mol_K": 630, "strongest_harmonic_infrared_bands_[cm⁻¹,km/mol]": [[1008, 502], [1163, 158], [2971, 381], [3027, 230], [3131, 181]], "atoms_Å": "Ge 0.000 0.000 0.000; C -2.302 -1.286 1.052; N -0.947 -0.851 1.274; C -0.610 -0.635 2.658; H -2.485 -1.428 -0.012; H -3.044 -0.571 1.440; H -2.479 -2.243 1.559; H 0.430 -0.318 2.751; H -1.242 0.130 3.134; H -0.732 -1.563 3.229; C 2.207 -1.667 0.433; N 1.751 -0.309 0.285; C 2.768 0.616 -0.148; H 3.010 -1.721 1.179; H 2.601 -2.087 -0.505; H 1.391 -2.307 0.773; H 3.583 0.650 0.584; H 2.352 1.618 -0.240; H 3.210 0.333 -1.116; C -1.001 3.704 -1.069; C -1.305 2.414 -0.337; C -2.059 2.656 0.956; O -0.067 1.770 -0.073; H -0.378 4.349 -0.446; H -0.463 3.502 -1.996; H -1.921 4.240 -1.312; H -1.919 1.778 -0.990; H -3.008 3.160 0.765; H -1.461 3.280 1.625; H -2.269 1.714 1.465; C -1.471 -0.157 -3.699; C -0.295 -0.114 -2.747; C 0.875 -0.940 -3.248; O -0.742 -0.605 -1.491; H -2.295 0.447 -3.318; H -1.189 0.223 -4.683; H -1.822 -1.185 -3.812; H 0.031 0.930 -2.639; H 1.221 -0.576 -4.218; H 1.712 -0.893 -2.549; H 0.576 -1.985 -3.354"}}, {"species": "Ge(NMe2)(OiPr)2", "name": "(dimethylamido)diisopropoxogermanium", "formula": "C8H20GeNO2", "spin": "doublet", "⟨S²⟩_in_ωB97M-V": 0.757, "starts_relaxed": {"by the learned potential": 40, "by DFT, until clearly higher": 2}, "in_PBE0-D3(BJ)": {"bonds_to_the_centre": [{"ligand": "NMe2", "count": 1, "distances_Å": {"Ge–N": 1.853}, "bond_order": 0.96, "relaxed_force_constant_N_per_m": 242, "ligand's_intrinsic_charge_e": -0.17}, {"ligand": "OiPr", "count": 2, "distances_Å": {"Ge–O": 1.795}, "bond_order": 0.79, "relaxed_force_constant_N_per_m": 315, "ligand's_intrinsic_charge_e": -0.42}], "angles_degrees": {"N–Ge–O": [101, 106], "O–Ge–O": [108]}, "centre's_charge_e": {"intrinsic": 1.01, "Bader": 1.64}, "centre's_intrinsic_spin_population": 0.51, "dipole_moment_D": 0.97, "highest_filled_level_eV": -5.74, "orbital_gap_eV": 2.94, "zero_point_energy_kJ_per_mol": 730.1, "entropy_at_298_K_J_per_mol_K": 562, "strongest_harmonic_infrared_bands_[cm⁻¹,km/mol]": [[985, 206], [1159, 156], [2990, 223], [3045, 126], [3130, 148]], "atoms_Å": "Ge 0.000 0.000 0.000; C 2.342 1.583 0.281; N 1.792 0.376 -0.286; C 2.384 -0.001 -1.546; H 2.271 2.445 -0.395; H 3.404 1.425 0.501; H 1.836 1.822 1.217; H 3.445 -0.229 -1.392; H 2.325 0.794 -2.302; H 1.897 -0.895 -1.936; C -1.067 -0.656 3.822; C -1.303 -0.006 2.475; C -1.864 1.397 2.609; O -0.059 0.018 1.794; H -1.997 -0.722 4.390; H -0.349 -0.069 4.398; H -0.663 -1.662 3.697; H -2.025 -0.620 1.915; H -2.027 1.844 1.626; H -1.162 2.027 3.160; H -2.817 1.389 3.142; C 1.378 -3.050 0.619; C -0.087 -2.792 0.327; C -0.762 -3.978 -0.326; O -0.240 -1.684 -0.555; H 1.491 -3.897 1.299; H 1.841 -2.176 1.081; H 1.912 -3.277 -0.306; H -0.595 -2.575 1.275; H -1.811 -3.759 -0.525; H -0.275 -4.211 -1.275; H -0.705 -4.858 0.318"}}, {"species": "NMe2", "name": "dimethylaminyl radical", "formula": "C2H6N", "smiles": "C[N]C", "spin": "doublet", "⟨S²⟩_in_ωB97M-V": 0.754}], "run_times": ["search over shapes, conformers and spins, with the learned potential OrbMol-v2, 3 runs (9 to 41 atoms): 11 to 841 s each on 4 vCPUs (AMD EPYC).", "PBE0-D3(BJ) relaxations and vibrations, in the DFT code, 2 runs (32 to 41 atoms): 537 to 617 s each on 16 vCPUs (AMD EPYC).", "single points in four functionals, with PBE0's charges and bond orders, in the DFT code, 2 runs (32 to 41 atoms): 155 to 375 s each on 16 vCPUs (AMD EPYC).", "PBE0-D3(BJ) relaxations and vibrations, in the DFT code (9 atoms): 16 s on 4 vCPUs (AMD EPYC).", "single points in four functionals, with PBE0's charges and bond orders, in the DFT code (9 atoms): 31 s on 4 vCPUs (AMD EPYC).", "CCSD(T) in a triple-zeta basis, and MP2 in a quadruple-zeta one, in the DFT code, 2 runs (32 to 41 atoms): 121 to 153 s each on one H200.", "CCSD(T) in a triple-zeta basis, and MP2 in a quadruple-zeta one, in the DFT code (9 atoms): 28 s on 8 vCPUs (AMD EPYC).", "PBE0-D3(BJ) single points of the two unrelaxed fragments, in the DFT code (32 atoms): 18 s on 16 vCPUs (AMD EPYC)."]}